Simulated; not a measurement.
{"formula": "ScFeCoSi2", "space_group": "I-4m2", "property": "electric field gradients and quadrupole couplings", "method": {"name": "r²SCAN", "program": "dft", "known_error": "In our tests on 74 crystals, 83 quadrupole couplings of various elements lay typically 10% from the measured ones, and within 25% four times in five, though small ones can be far off."}, "notes": ["The gradients are for atoms at rest. Vzz is the tensor's principal value of largest size. A coupling is the size of eQVzz/h, for the isotope's tabulated quadrupole moment Q (Stone, IAEA, INDC(NDS)-0833, 2021).", "The remaining notes are on the crystal's structure and ground state.", "r²SCAN puts the magnetic metals Cr, Fe and Co too low in energy beside many of their compounds, so one that has been made can seem unstable, most of all where that element is among its competing phases."], "caution": "Some of these results are doubtful; see the notes after them.", "structure": {"cell": {"a": 3.813, "c": 9.321}, "sites": [["Sc", "2a", 0, 0, 0], ["Fe", "2c", 0, 0.5, 0.25], ["Co", "2d", 0, 0.5, 0.75], ["Si", "4e", 0, 0, 0.3713]], "relaxed_in": "r²SCAN", "starting_structure": "a calculated one from the Alexandria database"}, "values": {"sites": {"Sc": {"Vzz_1e21_V_per_m2": -2.19, "asymmetry": 0.0, "Vzz_axis": "along c", "isotope": "45Sc", "quadrupole_coupling_size_MHz": 11.6, "highest_NQR_line_MHz": 2.5}, "Fe": {"Vzz_1e21_V_per_m2": 0.42, "asymmetry": 0.0}, "Co": {"Vzz_1e21_V_per_m2": 0.39, "asymmetry": 0.0, "isotope": "59Co", "quadrupole_coupling_size_MHz": 3.95, "highest_NQR_line_MHz": 0.847}, "Si": {"Vzz_1e21_V_per_m2": 1.73, "asymmetry": 0.59}}}, "ground_state": {"method": "r²SCAN", "program": "dft", "energy_above_hull_meV_per_atom": 51, "magnetic_order": "none"}, "notes_on_the_results": {"notes": ["At Fe, Co and Si, a coarser mesh of k-points may change the gradient by up to a quarter, or by 0.04 × 10²¹ V/m² where it is small."]}, "run_times": {"this_property": ["r²SCAN single point with electric field gradients, 2 runs (5 atoms): 28 s (3,087 k-points) and 37 s (6,561 k-points) on 4 vCPUs (AMD EPYC)."]}}